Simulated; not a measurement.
{"formula": "GeAs4Se8", "space_group": "F-43m", "property": "vacancy", "of": {"defect": "Ge vacancy", "charge": 0}, "method": {"name": "r²SCAN+rVV10 supercell, relaxed in a fixed cell", "program": "dft", "known_error": "In 25 pure metals the vacancy's energy was 0.3 eV from the measured one on average and up to 1.1 eV off, and five vacancies other than O's in compounds with a gap were 0.2 to 1.1 eV too low; no alloy or metallic compound was checked, and of magnetic compounds only two oxides, whose O vacancies were 0.3 and 0.9 eV too high."}, "notes": ["It is in a supercell of 65 atoms that repeats every 11.0 Å.", "In the compound the chemical potential of Ge is at most its element's, and wherever it is lower, the vacancy costs less by as much.", "Only the neutral defect was calculated, though in a crystal with a gap a charged one may cost less."], "caution": "Some of these results are doubtful; see the notes after them.", "values": {"formation_energy_with_its_atom_put_in_its_element_eV": 1.67, "element_as": "Ge (space group Fd-3m)", "change_of_net_moment_muB": 0.0}, "structure": {"cell": {"a": 10.975}, "sites": [["Ge", "4a", 0, 0, 0], ["As", "16e", 0.3858, 0.3858, 0.3858], ["Se", "16e", 0.1243, 0.1243, 0.1243], ["Se", "16e", 0.6191, 0.6191, 0.6191]], "relaxed_in": "r²SCAN+rVV10", "starting_structure": "a calculated one from the Open Quantum Materials Database"}, "ground_state": {"method": "r²SCAN+rVV10", "program": "dft", "energy_above_hull_meV_per_atom": 47, "magnetic_order": "none"}, "notes_on_the_results": {"notes": ["With no atom moved, it would take 3.99 eV in a run without spin, and perhaps far less with spin.", "Relaxing moves the nearest atoms: 4 Se by up to 0.71 Å inwards. That counts only the distance from the site, and the whole move is up to 2.27 Å. The distances that shorten by 0.4 Å or more, to under 3.6 Å, are 2 Se–Se from 3.86 to 2.36 Å, 2 Se–Se from 3.88 to 3.29 Å and 1 Se–Se from 5.54 to 3.55 Å.", "The crystal's gap in r²SCAN+rVV10 is 0.55 eV, and the vacancy leaves no level deep in it, and no free electrons or holes.", "A learned potential (PET-OMat) gave DFT its first guess. It also pushed the atoms around this vacancy to look for other minima, and the lowest that it reached in that way led DFT to the form that counts. Such a search can miss a still lower one. A further starting structure for DFT had a new bond between two of the vacancy's anions. That gave no clearly lower form. Also relaxed: the same site from a starting structure with bonded anions, 0.47 eV higher (its largest move is Se's 0.82 Å and its shortest new contact is Se–Se at 2.37 Å); the same site from its first guess, 0.74 eV higher (its largest move is As's 0.22 Å).", "The remaining notes are on the crystal's structure and ground state.", "At its size, the gap in r²SCAN+rVV10 is typically 20 to 40% too narrow, by our tests, and can be under half the real one."]}, "run_times": {"this_property": ["The learned potential PET-OMat, relaxations of a supercell with a vacancy (64 atoms, 1 defect position): 59 s on 16 vCPUs (AMD EPYC).", "r²SCAN+rVV10 relaxation in a fixed cell, 4 runs (3×3×3 k-mesh): from 89 s (64 atoms, 7 steps) to 5.7 min (64 atoms, 9 steps) on 16 vCPUs (AMD EPYC), summing to 16 min.", "r²SCAN+rVV10 single point, 8 runs (64 atoms): from 39 s (3×3×3 k-mesh) to 3.4 min (3×3×3 k-mesh, spin-polarised) on 16 vCPUs (AMD EPYC), summing to 20 min.", "r²SCAN+rVV10 single point, 2 runs (13 atoms): 22 s (135 k-points) and 34 s (225 k-points) on 4 vCPUs (AMD EPYC).", "Together these used 10 vCPU-hours.", "Its runs, timed or not, include those on the perfect crystal, but not any shared ones behind its element's energy."]}}